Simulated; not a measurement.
{"formula": "Zr3Ir2AuAl3", "space_group": "P-62m", "property": "orbital make-up of the electronic states", "method": {"name": "r²SCAN, with Löwdin's projections of the states", "program": "our DFT code", "known_error": "In our tests on 61 crystals, our DFT code and VASP agreed within 0.05 eV on a centre and 1 point on a share nine times in ten, but another choice of orbitals often changes a share by 10 to 60% of itself, and typically moves a centre by 0.1 eV, or by 0.3 for an early metal's d and 0.7 for a metal's p."}, "notes": ["Our DFT code projects the states on free atoms' orbitals, made orthogonal by Löwdin's method, and our own script averages over energy, so counts and shares are approximate.", "A shell's centre is the mean energy of the middle 80% of its filled states, over all its element's atoms, and its marks are the means around their 10% and 90% points. Its count includes its share of the bonds, so a formally empty shell has one too.", "Energies are from the Fermi level, and states are counted down to −12 eV, or −17 for Zr 4d and Al 3p. A shell may have gaps between its marks, so its centre is a mean and needn't be a level. Weight in a distant band can pull a mark far out, and the centre too.", "Densities of states are of both spins, and are converged to about 5%, except beside narrow peaks and in dips. Those at the Fermi level are averaged over about 0.1 eV, so beside a steep edge they take in its tail.", "The rest of the states lies in shells that aren't named, such as most elements' outer s, or in no orbital, as between the atoms. Most metals' empty p shells aren't projected on, so their neighbours' counts and shares take in part of that weight.", "These states are calculated without spin–orbit coupling, which would split Au 5d and Ir 5d."], "values": {"filled_shells": {"Zr 4d": {"electrons_per_atom": 3.0, "centre_eV": -2.77, "lower_mark_eV": -5.7, "upper_mark_eV": -0.6}, "Ir 5d": {"electrons_per_atom": 8.0, "centre_eV": -3.22, "lower_mark_eV": -4.5, "upper_mark_eV": -1.5}, "Au 5d": {"electrons_per_atom": 9.5, "centre_eV": -6.31, "lower_mark_eV": -7.4, "upper_mark_eV": -4.7}, "Al 3p": {"electrons_per_atom": 2.4, "centre_eV": -3.32, "lower_mark_eV": -7.0, "upper_mark_eV": -0.7}}, "states_at_the_fermi_level_per_eV_per_atom": 0.33, "mean_states_per_eV_per_atom_in_ranges_from_the_fermi_level": {"−1.5 to 0 eV": 0.56, "−0.3 to 0 eV": 0.45, "0 to 0.3 eV": 0.2, "0 to 1.5 eV": 0.61}, "shares_at_the_fermi_level_percent": {"Zr 4d": 39, "Ir 5d": 25, "Al 3p": 21, "Au 5d": 1, "the rest": 13}, "states_at_the_fermi_level_per_eV_per_atom_of_its_element": {"Zr 4d": 0.39, "Ir 5d": 0.38, "Au 5d": 0.042, "Al 3p": 0.21}}, "structure": {"cell": {"a": 7.242, "c": 3.513}, "sites": [["Zr", "3f", 0.4041, 0, 0], ["Ir", "2d", "1/3", "2/3", 0.5], ["Au", "1a", 0, 0, 0], ["Al", "3g", 0.7304, 0, 0.5]], "relaxed_in": "r²SCAN", "starting_structure": "a calculated one from the Open Quantum Materials Database"}, "ground_state": {"method": "r²SCAN", "program": "our DFT code", "energy_above_hull_meV_per_atom": 54, "magnetic_order": "none"}, "notes_on_the_results": {"notes": ["Within 1.5 eV of the Fermi level the density of states, per eV and atom and averaged over about 0.1 eV, is highest (0.98) at +1.25 eV. Within 1.5 eV of the Fermi level it is lowest (0.19) at +0.20 eV."]}, "run_times": {"this_property": ["Our DFT code, r²SCAN single point with density of states (9 atoms, 360 k-points, 2,299-point k-mesh for the density of states): 22 s on 16 vCPUs (AMD EPYC)."]}}